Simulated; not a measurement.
{"formula": "Cu3Sn", "space_group": "Pmmn", "property": "dilute substitutional solute", "of": {"solute": "Mn"}, "method": {"name": "r²SCAN supercell, relaxed in a fixed cell and corrected for its strain", "program": "dft", "known_error": "In pure non-magnetic metals, plain r²SCAN missed 22 measured heats of solution by 0.13 eV on average and up to 0.5, 32 changes of volume by 0.6 Å³ and up to 3.8, with transition metals' the worst, and 18 bindings with a vacancy by 0.07 eV and up to 0.2, and all three heats at saturation were 0.3 to 0.7 eV too high; no compound was checked."}, "notes": ["One atom of Mn took the place of one of Sn or Cu in a supercell of 64 atoms that repeats every 10.2 Å, and the atoms were relaxed in the fixed cell. Each of three unlike sites was calculated.", "An element's sites are numbered in the order in which the structure lists them.", "The values leave out spin–orbit coupling.", "The remaining notes are on the crystal's structure and ground state.", "r²SCAN puts grey tin, the reference for Sn, about 0.1 eV per atom too far below white tin, the metal (against the real difference in Mehl et al., arXiv:2010.07168). So a metal's formation energy can be about 0.1 eV too high for each Sn atom, as our fit to measured intermetallics also finds, with a wide scatter. That changes its energy above the hull only where elemental Sn is a competing phase."], "caution": "The crystal's structure or ground state is in some doubt; see the notes after the results.", "structure": {"origin_choice": 2, "cell": {"a": 4.288, "b": 5.46, "c": 4.792}, "sites": [["Cu", "2a", 0.25, 0.25, 0.201], ["Cu", "4e", 0.25, 0.503, 0.6553], ["Sn", "2b", 0.25, 0.75, 0.1578]], "relaxed_in": "r²SCAN", "starting_structure": "a calculated one from the Materials Project"}, "values": {"replaces": "Sn", "heat_of_solution_from_its_element_eV": 0.0, "chemical_potential_of_the_replaced_atom_for_that_heat_from_its_element_eV": 0.0, "heat_of_solution_at_saturation_eV": 0.26, "change_of_volume_Å3_per_solute_atom": -6.0, "solute_moment_μB": 4.1}, "ground_state": {"method": "r²SCAN", "program": "dft", "energy_above_hull_meV_per_atom": 32, "magnetic_order": "none"}, "notes_on_the_results": {"notes": ["Its heat of solution on Sn is 0.00 eV, counted from antiferromagnetic δ-Mn (space group Im-3m, lower in r²SCAN than its usual form). By these energies the host lies above a mixture of other phases, and so can't grow in equilibrium. The conditions that those would set stand in for its growth, with a chemical potential, counted from the element at 0 K, of 0.00 eV for Sn. The heat would be 0.02 eV on Cu2 and 0.06 eV on Cu1. At saturation the heat on Sn is 0.26 eV, with chemical potentials, counted from the elements at 0 K, of −0.26 eV for Mn and 0.00 eV for Sn, in equilibrium with elemental Cu, elemental Sn and solid MnCuSn from our own calculations. That heat depends on how stable solid MnCuSn really is, for which only a predicted structure was used. The higher the heat at saturation, the less dissolves. The host lies 32 meV per atom above its competing phases of other formulas, and is taken as level with them for the chemical potentials, which is a convention: setting them by the host and some of those phases could move a heat by many times that much.", "With the Mn on Sn, relaxing moves the nearest atoms: 12 Cu by 0.06 Å inwards on average. The Mn ends 0.03 Å off the site, and as nearest neighbours has 12 Cu at 2.65 to 2.68 Å. By the cell's stress and the host's bulk modulus, each atom of Mn would shrink the crystal by 6.0 Å³, or 43% of a mean atom's volume. For the fixed cell's strain, 0.01 eV has been taken off its energy there. The Mn has a moment of 4.09 μB. A real solute's may fluctuate or be screened, which this calculation can't show, and its size and heat depend on it. The cell has a net moment of 4.39 μB, along the solute's.", "On Cu2 the Mn would change the volume by +3.7 Å³, has a moment of 3.80 μB, and has 8 Cu at 2.62 to 2.91 Å and 4 Sn at 2.75 to 2.79 Å. On Cu1 it would change the volume by +3.9 Å³, has a moment of 3.84 μB, and has 8 Cu at 2.64 to 2.91 Å and 4 Sn at 2.77 Å.", "No site between the atoms was calculated. Each cell was relaxed again after the Mn had been pushed 0.3 Å off its place, so that no symmetry could hold it. That gained no more than 0.02 eV. A lower form may still have been missed. Zero-point motion and the entropy of vibrations are left out.", "The remaining notes are on the crystal's structure and ground state.", "Another structure of this formula, one from the Materials Project in space group P6_3/mmc, lies 5 meV per atom below the crystal."]}, "run_times": {"this_property": ["Choice of a supercell: 2 s on 16 vCPUs (Intel Xeon).", "r²SCAN single point (8 atoms, 1,512 k-points): 27 s on 4 vCPUs (Intel Xeon 6975P-C).", "r²SCAN single point, 8 runs: from 12 s (8 atoms, 1,512 k-points) to 10 min (64 atoms, 189 k-points, spin-polarised) on 16 vCPUs (AMD EPYC), summing to 31 min.", "r²SCAN relaxation in a fixed cell, 12 runs (64 atoms, 3×3×3 k-mesh): from 57 s (4 steps) to 5.3 min (spin-polarised, 5 steps) on 16 vCPUs (AMD EPYC), summing to 32 min.", "Together these used 17 vCPU-hours.", "Its runs, timed or not, include those on the perfect crystal, but not any shared ones behind its elements' energies and its competing phases."]}}